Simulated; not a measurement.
{"formula": "LiTiCoH6", "space_group": "F-43m", "property": "electric field gradients and quadrupole couplings", "method": {"name": "r²SCAN", "program": "dft", "known_error": "In our tests on 74 crystals, none a known magnet or with a U, 83 quadrupole couplings lay typically 10% from the measured ones, but small ones can be far off, and in four salts with nearly degenerate d orbitals Fe's Mössbauer splittings were mostly 1.6 to 3 times too large."}, "notes": ["The gradients are for atoms at rest. Vzz is the tensor's principal value of largest size. A coupling is the size of eQVzz/h, for the isotope's tabulated quadrupole moment Q (Stone, IAEA, INDC(NDS)-0833, 2021).", "The gradients are those of the magnetic state, whose order, uneven filling of the orbitals or slight distortion can give a site a gradient or an asymmetry that the structure's symmetry forbids. Where it makes a site's atoms differ, the largest is given. An NQR line leaves out the hyperfine field of that order, which would split it.", "Our tests had no ²H.", "The remaining notes are on the crystal's structure and ground state.", "r²SCAN can choose the wrong magnetic order, or give one to a crystal that really has none.", "r²SCAN puts the magnetic metals Cr, Fe and Co too low in energy beside many of their compounds, so this crystal's energy above the hull may be too high."], "caution": "The crystal's structure or ground state is in some doubt; see the notes after the results.", "values": {"sites": {"Li": {"Vzz_1e21_V_per_m2": 0.0}, "Ti": {"Vzz_1e21_V_per_m2": 0.0}, "Co": {"Vzz_1e21_V_per_m2": 0.0}, "H": {"Vzz_1e21_V_per_m2": 0.8, "asymmetry": 0.38, "Vzz_axis": "along ⟨100⟩ (towards a neighbouring Co)", "isotope": "2H", "quadrupole_coupling_size_MHz": 0.055, "highest_NQR_line_MHz": 0.047}}}, "structure": {"cell": {"a": 6.21}, "sites": [["Li", "4a", 0, 0, 0], ["Ti", "4b", 0.5, 0.5, 0.5], ["Co", "4c", 0.25, 0.25, 0.25], ["H", "24g", 0.4989, 0.25, 0.25]], "relaxed_in": "r²SCAN", "starting_structure": "a calculated one, made by putting other elements into a structure from the Materials Project or the Crystallography Open Database and relaxing it with the learned potential PET-OMat"}, "ground_state": {"method": "r²SCAN", "program": "dft", "energy_above_hull_meV_per_atom": 46, "magnetic_order": "ferromagnetic"}, "notes_on_the_results": {"notes": ["The remaining notes are on the crystal's structure and ground state.", "Calculated moments can open a gap as narrow as this crystal's in one that is really a metal, as r²SCAN's do in TaSe₂, though a real gap may also be wider."]}, "run_times": {"this_property": ["r²SCAN single point with electric field gradients (9 atoms, 9×9×9 k-mesh, spin-polarised): 19 s on 4 vCPUs (Intel Xeon)."]}}